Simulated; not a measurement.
{"formula": "Sc4RuPt2", "space_group": "R-3m", "property": "electric field gradients and quadrupole couplings", "method": {"name": "r²SCAN", "program": "dft", "known_error": "These runs use's own PAW data, which differ from the ground state's."}, "notes": ["The gradients are for atoms at rest. Vzz is the tensor's principal value of largest size. A coupling is the size of eQVzz/h, for the isotope's tabulated quadrupole moment Q (Stone, IAEA, INDC(NDS)-0833, 2021). A site's number counts its element's sites in the structure's order.", "Spin–orbit coupling is left out, which can move the gradients at and beside Pt. In our tests it moved some heavy elements' by next to nothing, and Bi's in Bi₂Se₃ by over half.", "We haven't compared a gradient at Pt with measurement, so the known error doesn't cover it."], "caution": "Some of these results are doubtful; see the notes after them.", "structure": {"cell": {"a": 4.554, "c": 22.307}, "sites": [["Sc", "6c", 0, 0, 0.1248], ["Sc", "6c", 0, 0, 0.3759], ["Ru", "3a", 0, 0, 0], ["Pt", "6c", 0, 0, 0.2506]], "relaxed_in": "r²SCAN", "starting_structure": "a calculated one from the Alexandria database"}, "values": {"sites": {"Sc1": {"Vzz_1e21_V_per_m2": -2.97, "asymmetry": 0.0, "isotope": "45Sc", "quadrupole_coupling_size_MHz": 15.8, "highest_NQR_line_MHz": 3.38}, "Sc2": {"Vzz_1e21_V_per_m2": 2.69, "asymmetry": 0.0, "isotope": "45Sc", "quadrupole_coupling_size_MHz": 14.3, "highest_NQR_line_MHz": 3.06}, "Ru": {"Vzz_1e21_V_per_m2": null}, "Pt": {"Vzz_1e21_V_per_m2": -4.67, "asymmetry": 0.0, "Vzz_axis": "along c (towards a neighbouring Sc)"}}}, "ground_state": {"method": "r²SCAN", "program": "dft", "energy_above_hull_meV_per_atom": 9, "magnetic_order": "none"}, "notes_on_the_results": {"notes": ["In 10²¹ V/m², Vzz comes out as +0.06 (asymmetry 0.00) at Ru. That isn't given as a value, since it changes much with the k-points.", "At Pt, a coarser mesh of k-points changes the gradient by 6%.", "By Löwdin's projections in the DFT code, Pt's d orbitals hold 8.98 electrons, and dxy + dx²−y² − (dxz + dyz)/2 − dz² is 0.00, with z along the axis of Vzz. These counts move charge from anions to cations, so they compare only between sites with like neighbours, and to about 0.03 electron. A positive imbalance makes Vzz more positive, but uneven p orbitals, which aren't counted, often outweigh it.", "The gradient at Pt is what is left of large parts that cancel.", "At Sc1 and Sc2, a coarser mesh of k-points may change the gradient by up to a quarter, or by 0.04 × 10²¹ V/m² where it is small."]}, "run_times": {"this_property": ["r²SCAN single point with electric field gradients (7 atoms, 2,916 k-points): 2.1 min on 4 vCPUs (Intel Xeon).", "r²SCAN single point with electric field gradients on a coarser k-mesh as a check (7 atoms, 1,372 k-points): 30 s on 4 vCPUs (Intel Xeon).", "r²SCAN single point (7 atoms, 864 k-points): 19 s on 4 vCPUs (AMD EPYC).", "Together these used 12 vCPU-minutes."]}}